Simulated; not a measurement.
{"formula": "BaTiTe3", "space_group": "C222_1", "property": "orbital make-up of the electronic states", "method": {"name": "r²SCAN+rVV10, with Löwdin's projections of the states", "program": "our DFT code", "known_error": "In our tests on 61 crystals, our DFT code and VASP agreed within 0.05 eV on a centre and 1 point on a share nine times in ten, but another choice of orbitals often changes a share by 10 to 60% of itself, and typically moves a centre by 0.1 eV, or by 0.3 for an early metal's d and 0.7 for a metal's p."}, "notes": ["Our DFT code projects the states on free atoms' orbitals, made orthogonal by Löwdin's method, and our own script averages over energy, so counts and shares are approximate.", "A shell's centre is the mean energy of the middle 80% of its filled states, over all its element's atoms, and its marks are the means around their 10% and 90% points. Its count includes its share of the bonds, so a formally empty shell has one too.", "Energies are from the Fermi level, and states are counted down to −17 eV. A shell may have gaps between its marks, so its centre is a mean and needn't be a level. Weight in a distant band can pull a mark far out, and the centre too.", "Densities of states are of both spins, and are converged to about 5%, except beside narrow peaks and in dips. Those at the Fermi level are averaged over about 0.1 eV, so beside a steep edge they take in its tail.", "The rest of the states lies in shells that aren't named, such as most elements' outer s, or in no orbital, as between the atoms. Most metals' empty p shells aren't projected on, so their neighbours' counts and shares take in part of that weight.", "The empty d shell of Ba is projected on for the shares, and not for the counts.", "The d shell of Ba is wide enough to take in part of the neighbours' states, so its weight at the Fermi level can be too high.", "These states are calculated without spin–orbit coupling, which would split Ba 5p and Te 5p."], "structure": {"cell": {"a": 7.587, "b": 13.183, "c": 6.357}, "sites": [["Ba", "4b", 0, 0.1727, 0.25], ["Ti", "4a", 0.5424, 0, 0], ["Te", "4b", 0, 0.6704, 0.25], ["Te", "8c", 0.2402, 0.0837, 0.7745]], "relaxed_in": "r²SCAN+rVV10", "starting_structure": "a calculated one from the Alexandria database"}, "values": {"filled_shells": {"Ba 5p": {"electrons_per_atom": 6.0, "centre_eV": -14.1, "lower_mark_eV": -14.2, "upper_mark_eV": -13.9}, "Ti 3d": {"electrons_per_atom": 2.8, "centre_eV": -2.29, "lower_mark_eV": -5.6, "upper_mark_eV": -0.6}, "Te 5s": {"electrons_per_atom": 1.8, "centre_eV": -10.99, "lower_mark_eV": -11.7, "upper_mark_eV": -9.0}, "Te 5p": {"electrons_per_atom": 4.7, "centre_eV": -2.61, "lower_mark_eV": -4.3, "upper_mark_eV": -0.7}}, "states_at_the_fermi_level_per_eV_per_atom": 0.16, "mean_states_per_eV_per_atom_in_ranges_from_the_fermi_level": {"−1.5 to 0 eV": 0.6, "−0.3 to 0 eV": 0.28, "0 to 0.3 eV": 0.17, "0 to 1.5 eV": 0.69}, "shares_at_the_fermi_level_percent": {"Te 5p": 49, "Ti 3d": 43, "Ba 5d": 4, "Te 5s": 1, "the rest": 2}, "states_at_the_fermi_level_per_eV_per_atom_of_its_element": {"Ba 5d": 0.032, "Ti 3d": 0.36, "Te 5s": 0.003, "Te 5p": 0.13}}, "ground_state": {"method": "r²SCAN+rVV10", "program": "our DFT code", "energy_above_hull_meV_per_atom": 57, "magnetic_order": "none"}, "notes_on_the_results": {"notes": ["Within 1.5 eV of the Fermi level the density of states, per eV and atom and averaged over about 0.1 eV, is highest (1.70) at +1.10 eV. It stays above half of that from +0.73 to +1.28 eV. Within 1.5 eV of the Fermi level it is lowest (0.16) at −0.05 eV."]}, "run_times": {"this_property": ["Our DFT code, r²SCAN+rVV10 single point with density of states, 2 runs (10 atoms, 6×6×6 k-mesh, 1,100-point k-mesh for the density of states): 79 s to 2.5 min each on 16 vCPUs (Intel Xeon).", "Of these, the runs added for the analysis of the shells (methods run: r²SCAN+rVV10) used 41 vCPU-minutes.", "Of these, the runs added for the analysis of the Fermi level (methods run: r²SCAN+rVV10) used 21 vCPU-minutes.", "A calculation may also rest on runs that weren't added for it."]}}